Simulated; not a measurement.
{"material": "amorphous HfSiO₄", "defect": "Ta in place of Hf", "method": "These results are calculated by density functional theory, in the hybrid HSE06 unless a key names another functional. The film is modelled by 6 periodic cells, with no surface, which were chosen from 8 for a low energy, a wide gap and few dangling bonds. First the learned potential PET-MAD-S 1.6 quenched them from the melt at about 70 K/ps, with springs to keep hot anions from pairing. r²SCAN then aged each by keeping whichever of over 100 local disturbances lowered it, and r²SCAN+rVV10 relaxed it to zero stress. Plain r²SCAN then relaxed its atoms once more. Each site is a random Hf atom of a cell. The film only relaxes about the defect, and isn't melted or annealed with it, so an impurity that was there during growth may be bonded otherwise. Our plane-wave PAW DFT code relaxed each charge at fixed volume and spin, first in r²SCAN (500 eV) from distorted starts and from the neighbouring charges' structures, and then in HSE06 (450 eV) from the best of those, at Γ. Spin–orbit coupling and zero-point motion are left out. Charged cells have Kumagai and Oba's correction, and vertical levels that of Gake et al., both in our own code, with the film's dielectric constants from perturbation theory in r²SCAN, at Γ in one to three of its cells.", "known_error": "In our tests, mostly on vacancies, H and main-group guests in oxides and nitrides, a site's thermodynamic level in HSE06 moved by 0.05 eV in VASP at the same structures (root mean square), by 0.2 in a cell four times as large, and by 0.2 with 60% more starts, which moved a mean of six sites by 0.1. Most hardly moved, and a few by 1 eV or more. Those starts moved HSE06's vertical levels by 0.4 eV, and formation energies in both HSE06 and r²SCAN by 0.2, apart from two sites in Si₃N₄. Where we compared them, HSE06's gaps of such cells lay from about 1.5 eV under measured ones (SiO₂ and AlN) to about 1 over (Nb₂O₅), so whether a level near an edge is in a real film's gap isn't settled.", "check_against_measurements": "In HSE06, eleven vertical levels in amorphous oxides were 0.9 eV from measured absorption, photoemission and detrapping energies (root mean square), which misses our bar of 0.6, though an absorption also has the attraction that these leave out. The error in a change was 1.2 eV, against 2.1 for predicting none. HSE06's thermodynamic levels in two silicate glasses failed against redox potentials in melts: under 80% of pairs were in order, and changes were worse than predicting none. A melt compensates each charge and these cells don't, and the errors follow the defect's charge, by about 1 eV for each unit.", "definitions": "A level is the Fermi level at which two relaxed charges are equal in energy, whatever barrier lies between them. A vertical level keeps the atoms of its first charge, and has no attraction between electron and hole. Each method's edges are its own highest filled and lowest empty levels of the same cell with nothing added. They can be tail states, and they and the film's own traps can lie on the miscoordinated atoms that a fast quench leaves. U is the level at which a charge gains an electron less that at which it loses one. It is given only at sites where every carrier is on or beside the defect, and the spin on the Ta changes in both steps with no bond between anions made or broken, so its mean needn't be the difference of the mean levels. A carrier counts as spread if under about half of it lies in a sphere of 15 atoms' volume. So small a cell can't hold a shallow, hydrogen-like state. A state with no unpaired electron is spin-restricted. Each method has its own state of each charge, which is the lowest that it found, except that one with a spread carrier has to be 0.7 eV lower to count, and one with a carrier trapped elsewhere 0.5 eV. Charges that weren't tried can be lower, as the film itself can trap further carriers. A bond is any contact within 0.45 Å of the covalent radii's sum that no third atom bridges at over 80°. Formation energies have the Fermi level at the method's own valence edge, and exchange atoms with bcc Ta and hcp Hf. They leave out what the glass itself gained, where undoing the defect shows a gain. If the Ta held all the change, its formal valence would be the charge plus 4. An atom's spin or share is that in its Voronoi cell.", "charges_tried": ["+1", "0", "−1"], "site": "1 of 6", "place_angstrom": [1.31, 0.48, 5.88], "bonds_of_the_Hf_that_was_there_in_r2scan": "O at 2.12, O at 2.15, O at 2.15, O at 2.17, O at 2.19, O at 2.21, O at 2.29, O at 2.53 Å", "the_host_cells_atoms_by_number_of_bonds_in_r2scan": {"Hf": {"5": 2, "6": 12, "7": 2, "8": 2}, "O": {"2": 36, "3": 31, "4": 5}, "Si": {"4": 17, "5": 1}}, "structure_before_relaxing_made_from_the_r2scan_host": {"lattice_angstrom": [[11.572, 0.355, 0.356], [0.357, 11.033, -0.283], [0.352, -0.285, 11.253]], "positions_angstrom": {"Hf1": [3.25, 3.2, 6.67], "Hf2": [8.77, 5.44, 6.01], "Hf3": [0.59, 6.2, 6.61], "Hf4": [2.67, 8.62, 6.15], "Hf5": [2.84, 6.57, 9.41], "Hf6": [0.67, 9.71, -0.12], "Hf7": [3.5, 2.41, 3.36], "Hf8": [0.32, 1.63, 1.77], "Hf9": [6.57, 3.13, 6.55], "Hf10": [3.47, 0.75, 0.31], "Hf11": [0.49, 3.52, 4.79], "Hf12": [5.27, 6.72, 6.67], "Hf13": [10.59, 7.65, 10.1], "Hf14": [1.68, 0.74, 9.2], "Hf15": [11.48, 4.37, 10.07], "Hf16": [6.05, 4.79, 9.26], "Hf17": [9.54, 1.51, 6.75], "O18": [0.95, 11.45, 3.17], "O19": [2.25, 2.2, 5.0], "O20": [1.36, 9.3, 1.7], "O21": [9.23, 7.22, 6.86], "O22": [10.44, 0.63, 1.52], "O23": [2.72, 4.37, 1.02], "O24": [3.57, 7.61, -0.39], "O25": [12.03, 2.6, 9.55], "O26": [6.79, 7.86, 6.3], "O27": [2.51, 6.87, 7.48], "O28": [1.27, 7.74, 10.05], "O29": [8.77, 8.81, 4.76], "O30": [7.35, 1.3, 6.93], "O31": [4.82, 6.25, 8.56], "O32": [0.79, 5.78, 1.98], "O33": [4.19, 7.6, 5.08], "O34": [7.98, 6.93, 1.69], "O35": [8.7, 7.55, 10.51], "O36": [-0.24, 2.93, 3.08], "O37": [8.14, 6.01, 4.29], "O38": [10.87, 5.4, 5.78], "O39": [4.35, 8.7, 7.47], "O40": [11.38, 2.32, 6.17], "O41": [5.96, 10.83, 7.88], "O42": [2.33, 1.64, 7.45], "O43": [4.88, 3.63, 7.69], "O44": [1.59, -0.82, 7.57], "O45": [10.54, 9.04, 8.75], "O46": [7.94, 2.31, 10.97], "O47": [0.63, 8.27, 6.69], "O48": [7.37, 4.51, 2.29], "O49": [1.61, 0.21, 11.35], "O50": [9.88, 5.38, 2.55], "O51": [4.13, 5.16, 5.46], "O52": [1.75, 9.58, 4.54], "O53": [8.53, -0.8, 2.84], "O54": [9.13, 0.39, 5.13], "O55": [3.86, 10.68, 9.33], "O56": [8.26, 9.83, 7.06], "O57": [7.31, 3.33, 8.68], "O58": [2.26, 4.65, 9.83], "O59": [8.8, 3.46, 6.42], "O60": [4.78, 4.02, 10.45], "O61": [3.35, 6.24, 2.9], "O62": [3.01, 2.12, 10.37], "O63": [1.59, 4.37, 6.51], "O64": [11.44, 6.11, 8.83], "O65": [4.05, 9.95, 0.64], "O66": [9.31, 1.62, 8.73], "O67": [11.15, 5.99, 11.46], "O68": [11.04, 9.53, 3.81], "O69": [12.18, 10.65, 9.55], "O70": [4.76, 1.98, 5.74], "O71": [7.08, 1.96, 2.25], "O72": [11.33, 11.1, 6.94], "O73": [7.05, 5.64, 10.69], "O74": [2.15, 4.15, 3.54], "O75": [9.59, 4.01, 9.84], "O76": [5.38, 1.24, 0.36], "O77": [3.33, -0.32, 5.83], "O78": [6.33, 10.63, 5.29], "O79": [10.3, 9.41, 0.4], "O80": [6.86, 3.3, 4.59], "O81": [6.02, 8.14, 0.68], "O82": [4.99, 3.48, 2.77], "O83": [5.7, 8.91, 9.7], "O84": [4.37, 0.65, 3.6], "O85": [2.46, 1.77, 1.84], "O86": [7.9, 0.17, 0.53], "O87": [1.85, 6.72, 5.0], "O88": [11.48, 3.96, 0.87], "O89": [6.81, 5.27, 6.91], "Si90": [6.59, 3.31, 3.01], "Si91": [7.07, 10.86, 6.71], "Si92": [3.26, 3.67, 10.72], "Si93": [2.26, 5.2, 2.3], "Si94": [9.12, -0.37, 1.41], "Si95": [0.91, 9.81, 3.16], "Si96": [11.12, 5.43, 1.56], "Si97": [4.96, 9.76, 8.54], "Si98": [8.31, 8.41, 6.26], "Si99": [9.52, 10.05, 4.04], "Si100": [4.74, 8.7, -0.11], "Si101": [7.26, 7.19, 0.26], "Si102": [11.75, 9.94, 8.05], "Si103": [6.94, 1.49, 0.7], "Si104": [8.58, 2.77, 9.56], "Si105": [3.35, 6.29, 4.53], "Si106": [4.61, 0.39, 5.17], "Si107": [8.31, 5.74, 2.7], "Ta108": [1.31, 0.48, 5.88]}}, "gap_in_hse06_ev": 5.88, "gap_in_r2scan_ev": 4.72, "levels": [{"charges": "+1/0", "above_valence_edge_in_hse06_ev": 3.99, "below_conduction_edge_in_hse06_ev": 1.89, "above_valence_edge_in_r2scan_ev": 3.21}, {"charges": "0/−1", "above_valence_edge_in_hse06_ev": 4.89, "below_conduction_edge_in_hse06_ev": 0.98, "above_valence_edge_in_r2scan_ev": 4.04}], "vertical_levels": [{"from_charge": "+1", "to_charge": "0", "above_valence_edge_in_hse06_ev": 5.43, "below_conduction_edge_in_hse06_ev": 0.45}, {"from_charge": "0", "to_charge": "+1", "above_valence_edge_in_hse06_ev": 2.65, "below_conduction_edge_in_hse06_ev": 3.23}, {"from_charge": "0", "to_charge": "−1", "above_valence_edge_in_hse06_ev": 6.0, "below_conduction_edge_in_hse06_ev": -0.12, "notes_on_hse06": ["Here it lies within the conduction band."]}, {"from_charge": "−1", "to_charge": "0", "above_valence_edge_in_hse06_ev": 3.74, "below_conduction_edge_in_hse06_ev": 2.14}], "u_by_charge_in_hse06_ev": {"0": 0.91}, "states_in_hse06": [{"charge": "+1", "unpaired_electrons": 0, "lowest_of_the_charges_tried_at_fermi_levels": "below 3.99 eV", "formation_energy_in_r2scan_ev": 0.09, "correction_included_in_hse06_ev": 0.09, "bonds_of_the_added_Ta": "O at 1.91, O at 1.94, O at 2.05, O at 2.06, O at 2.12, O at 2.15, O at 2.28 Å", "unpaired_electrons_tried_in_either_method": [0], "starts": {"HSE06": 1, "r²SCAN": 7}, "largest_force_ev_per_angstrom": 0.024, "relaxed_positions_of_atoms_that_moved_over_0.15_angstrom": {"Hf1": [3.35, 3.27, 6.58], "Hf4": [2.53, 8.52, 6.25], "Hf7": [3.53, 2.62, 3.12], "Hf13": [10.55, 7.56, 10.24], "Hf14": [1.66, 0.7, 9.01], "O18": [1.17, 11.46, 3.25], "O19": [2.39, 2.26, 4.87], "O40": [11.6, 2.09, 6.17], "O41": [5.91, 10.79, 7.73], "O42": [2.42, 1.66, 7.29], "O44": [1.68, -0.61, 7.24], "O45": [10.29, 8.92, 8.88], "O47": [0.56, 8.22, 6.88], "O48": [7.56, 4.42, 2.28], "O49": [1.57, 0.21, 11.2], "O58": [2.16, 4.66, 9.96], "O60": [4.68, 4.16, 10.4], "O69": [12.27, 10.47, 9.37], "O70": [4.91, 2.07, 5.77], "O72": [11.0, 10.88, 7.05], "O77": [3.45, -0.1, 5.42], "O78": [6.43, 10.73, 5.15], "O82": [5.09, 3.67, 2.75], "O84": [4.6, 1.0, 3.43], "Si102": [11.39, 9.78, 8.12], "Si106": [4.83, 0.61, 4.96], "Ta108": [1.65, 0.5, 5.65]}}, {"charge": "0", "unpaired_electrons": 1, "carriers": "on or beside the defect", "lowest_of_the_charges_tried_at_fermi_levels": "above 3.99 eV and below 4.89 eV", "formation_energy_in_r2scan_ev": 3.3, "bonds_of_the_added_Ta": "O at 2.02, O at 2.06, O at 2.08, O at 2.14, O at 2.15, O at 2.24, O at 2.24 Å", "atoms_with_most_spin": [{"atom": "Ta108", "spin": 0.67}], "unpaired_electrons_tried_in_either_method": [1], "starts": {"HSE06": 1, "r²SCAN": 9}, "largest_force_ev_per_angstrom": 0.034, "relaxed_positions_of_atoms_that_moved_over_0.15_angstrom": {"O18": [0.86, 11.48, 2.98], "O52": [1.75, 9.75, 4.58], "Ta108": [1.36, 0.56, 6.13]}}, {"charge": "−1", "unpaired_electrons": 0, "carriers": "on or beside the defect", "lowest_of_the_charges_tried_at_fermi_levels": "above 4.89 eV", "formation_energy_in_r2scan_ev": 7.34, "correction_included_in_hse06_ev": 0.25, "bonds_of_the_added_Ta": "O at 2.03, O at 2.08, O at 2.13, O at 2.16, O at 2.21, O at 2.22, O at 2.45 Å", "other_minima": [{"uncorrected_energy_over_this_in_hse06_ev": 0.26, "unpaired_electrons": 2}], "unpaired_electrons_tried_in_either_method": [0, 2], "starts": {"HSE06": 2, "r²SCAN": 15}, "largest_force_ev_per_angstrom": 0.013, "relaxed_positions_of_atoms_that_moved_over_0.15_angstrom": {"O18": [0.88, 11.45, 2.9], "O42": [2.53, 1.75, 7.58], "O44": [1.66, -1.01, 7.75], "O77": [3.31, -0.26, 6.04], "O84": [4.28, 0.54, 3.7], "Ta108": [1.38, 0.58, 6.31]}}]}